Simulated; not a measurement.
{"formula": "Mg2GeO4", "space_group": "Pnma", "property": "Seebeck coefficient against doping and temperature", "of": {"carriers": "electrons"}, "method": {"name": "Boltzmann equation at a constant relaxation time, on HSE06's bands with spin–orbit coupling, as our own script fitted them to its levels and r²SCAN's", "program": "The DFT code and BoltzTraP2 26.3.1", "known_error": "In our only tests with gaps over 1 eV in r²SCAN, on three oxides and TiCoSb, whose gaps reach 2.2 eV, it fell short of all 14 measured coefficients, typically by a third. Our checks add no k-points between the lines that a note describes, so a value can occasionally be off by several times what they show, above all where many bands cross near an edge, as in a supercell."}, "notes": ["Each mass is that of one parabolic band with as many electrons and the same conductivity or Seebeck coefficient.", "The values without an axis are for grains of all orientations side by side.", "While one sign of carrier conducts, the coefficient depends on how the relaxation time changes with energy, and not on its length. The second set of values has scattering in proportion to the density of states, which in doped crystals missed measurements by more, nearly always falling short, and sometimes had the wrong sign.", "The highest power factor is sought among the dopings of 10¹⁷ to 10²¹ per cm³ that give the coefficient the carriers' own sign, and leave the Fermi level within 0.5 eV of the gap.", "Doping only moves the Fermi level in the static crystal's bands, which is crude at 10²¹ per cm³. Phonon drag and polarons are left out, and whether the crystal can be so doped or so heated isn't calculated.", "The remaining notes are on the crystal's structure and ground state.", "A real form can lie above another if it is made at high pressure or temperature. DFT can also misrank two forms, as r²SCAN puts rutile above anatase, and hcp Co above bcc.", "The gap in r²SCAN is typically 20 to 30% too narrow, by our tests."], "caution": "Some of these results are doubtful; see the notes after them.", "values": {"net_doping_per_cm3": [1e+18, 1e+19, 1e+20, 1e+21], "seebeck_coefficient_microvolt_per_K": {"300 K": [-373, -186, -55, null], "600 K": [-464, -269, -104, null], "900 K": [-517, -321, -143, null]}, "seebeck_coefficient_with_scattering_by_density_of_states_microvolt_per_K": {"300 K": [-328, -146, -33, null], "600 K": [-416, -224, -69, null], "900 K": [-467, -272, -101, null]}, "seebeck_coefficient_by_axis_microvolt_per_K": {"a": {"300 K": [-373, -186, -54, null], "600 K": [-464, -269, -104, null], "900 K": [-518, -321, -143, null]}, "b": {"300 K": [-373, -186, -55, null], "600 K": [-464, -269, -104, null], "900 K": [-517, -321, -143, null]}, "c": {"300 K": [-373, -186, -55, null], "600 K": [-464, -269, -104, null], "900 K": [-517, -321, -143, null]}}, "conductivity_over_relaxation_time_1e18_per_ohm_m_s": {"300 K": [0.071, 0.7, 6.6, null], "600 K": [0.069, 0.68, 6.5, null], "900 K": [0.067, 0.66, 6.4, null]}, "conductivity_over_relaxation_time_by_axis_1e18_per_ohm_m_s": {"a": {"300 K": [0.065, 0.65, 6.1, null], "600 K": [0.063, 0.63, 6.0, null], "900 K": [0.061, 0.61, 5.9, null]}, "b": {"300 K": [0.069, 0.69, 6.5, null], "600 K": [0.067, 0.67, 6.4, null], "900 K": [0.066, 0.65, 6.3, null]}, "c": {"300 K": [0.077, 0.76, 7.2, null], "600 K": [0.075, 0.74, 7.1, null], "900 K": [0.073, 0.72, 7.0, null]}}, "fermi_level_above_the_conduction_band_bottom_eV": {"300 K": [-0.05, 0.03, 0.19, null], "600 K": [-0.15, -0.02, 0.18, null], "900 K": [-0.27, -0.09, 0.16, null]}, "conductivity_mass_in_electron_masses": {"300 K": [0.4, 0.4, 0.43, null], "600 K": [0.41, 0.41, 0.43, null], "900 K": [0.42, 0.43, 0.44, null]}, "seebeck_mass_in_electron_masses": {"300 K": [0.39, 0.39, 0.4, null], "600 K": [0.4, 0.4, 0.4, null], "900 K": [0.4, 0.4, 0.41, null]}, "highest_power_factor_over_relaxation_time_1e10_W_per_m_K2_s": {"300 K": 2.6, "600 K": 7.2, "900 K": 13}, "doping_at_that_power_factor_per_cm3": {"300 K": 2e+19, "600 K": 6e+19, "900 K": 1e+20}, "seebeck_coefficient_at_that_power_factor_microvolt_per_K": {"300 K": -132, "600 K": -134, "900 K": -133}, "gap_of_these_bands_eV": 5.47}, "structure": {"cell": {"a": 10.292, "b": 6.023, "c": 4.913}, "sites": [["Mg", "4a", 0, 0, 0], ["Mg", "4c", 0.2243, 0.25, 0.4928], ["Ge", "4c", 0.4053, 0.25, 0.9356], ["O", "4c", 0.06, 0.25, 0.7292], ["O", "4c", 0.4082, 0.25, 0.2883], ["O", "8d", 0.1647, 0.521, 0.2661]], "relaxed_in": "r²SCAN", "starting_structure": "a calculated one from the Materials Project"}, "ground_state": {"method": "r²SCAN", "program": "dft", "energy_above_hull_meV_per_atom": 18, "magnetic_order": "none"}, "notes_on_the_results": {"notes": ["The bands are r²SCAN's, corrected by a fit to HSE06's own levels at 38 k-points. Near the edges the fit misses a point that is left out of it by about 6 meV, on average.", "The bands have a gap of 5.47 eV, against a gap of 4.36 eV in r²SCAN with spin–orbit coupling.", "Within 0.3 eV of their bottom, the conduction bands have minima at Γ (one valley).", "The sums count the calculated bands' states within 1.2 eV of the band edges, with BoltzTraP2's limit on the Fermi function's argument (fd._FD_XMAX) set to 60. For the second set, our script finds the mean squared velocity at each energy in bins of 0.005 meV, on up to eight randomly shifted k-meshes.", "BoltzTraP2 interpolated the bands from 504 k-points that symmetry leaves distinct, and misses further points near the edges by about 1 meV. The crystal's lattice planes lie up to 10.3 Å apart, so each k-point near a band edge was put on a line of 16 across the zone, at right angles to those planes. As a check, the sums were repeated with lines of half as many, and with a Fourier series that is smoother from one line to the next, each time with other random shifts. That changes the given tables of Seebeck coefficients and conductivities by 2% or less, with a coefficient's size taken as at least 86 μV/K and at most 500.", "A null Seebeck coefficient at one doping is where the Fermi level would lie over 0.5 eV beyond the gap, which wasn't calculated.", "The remaining notes are on the crystal's structure and ground state.", "The crystal lies 18 meV per atom above another structure of this formula, a measured one (COD 9010486) in space group Fd-3m."]}, "run_times": {"this_property": ["r²SCAN+SOC single point with band energies, 11 runs (28 atoms, 36 k-points): from 18 s (bands at 7 k-points) to 5.2 min (bands at 68 k-points) on 16 vCPUs, summing to 19 min.", "Gaussian-process model of a hybrid's correction to the bands, 3 runs: 1 to 2 s each on 4 vCPUs (Intel Xeon), summing to 4 s.", "HSE06+SOC single point with band energies, 5 runs (28 atoms, 18 k-points, bands at 6 k-points, light settings): 92 s to 1.9 min each on 32 vCPUs (AMD EPYC), summing to 9.1 min.", "BoltzTraP2, band interpolation and Boltzmann transport, 3 runs (28 atoms, 22 bands): from 24 s to 32 s (both of those: 504 irreducible k-points) on 4 vCPUs (AMD EPYC), summing to 81 s.", "BoltzTraP2, band interpolation and search for valleys (28 atoms, 22 bands, 103 irreducible k-points): 3 s on 4 vCPUs (AMD EPYC).", "Together these used 10 vCPU-hours."]}}